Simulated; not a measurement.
{"formula": "K6Po2O", "space_group": "P-3m1", "property": "refractive index and optical absorption", "method": {"name": "r²SCAN with spin–orbit coupling, by independent particles, with the shift that would give HSE06's gap without the coupling, and without excitons, local fields or phonons", "program": "dft", "known_error": "In our tests it missed 15 measured gaps of compounds of Tl, Pb or Bi by 0.4 eV on average, mostly too low, and eight refractive indices were 4% too high."}, "notes": ["Each transition is smeared by 0.1 eV, which limits how well an onset is placed.", "The remaining notes are on the crystal's structure and ground state.", "Nearly all the compounds of Po from which the hull is built are copies of like elements' compounds, so a missing competing phase is likelier than usual.", "Without spin–orbit coupling, the gap in r²SCAN+rVV10 of a compound of Pb, Bi or Po can be far wider than the real one, as it is in PbTe and Bi₂Te₃.", "With spin–orbit coupling a gap in r²SCAN+rVV10 is usually too narrow, so it needn't be nearer the real one than the gap without."], "values": {"refractive_index_at_long_wavelengths": 2.08, "electronic_permittivity": 4.33, "refractive_index_at_589_nm": 2.32, "refractive_index_at_589_nm_by_polarisation": {"across c": 2.31, "along c": 2.34}, "birefringence_at_long_wavelengths": 0.016, "birefringence_at_589_nm": 0.039, "abbe_number": null, "onset_of_direct_absorption_at_1_per_μm_eV": 1.78, "onset_above_band_gap_eV": 0.04, "onset_of_direct_absorption_at_10_per_μm_eV": 2.87, "direct_absorption_at_589_nm_per_μm": 4.3, "efficiency_of_an_ideal_solar_cell_0.5_μm_thick_by_direct_absorption_percent": 26.5}, "structure": {"cell": {"a": 7.6, "c": 6.025}, "sites": [["K", "6i", 0.1686, 0.8314, 0.2208], ["Po", "2d", "1/3", "2/3", 0.729], ["O", "1a", 0, 0, 0]], "relaxed_in": "r²SCAN+rVV10", "starting_structure": "a guess, made by putting other elements into another crystal's structure, with its cell estimated from like compounds, by learned potentials and a fit to DFT's volumes"}, "ground_state": {"method": "r²SCAN+rVV10", "program": "dft", "energy_above_hull_meV_per_atom": 0, "magnetic_order": "none"}, "notes_on_the_results": {"notes": ["Every transition is moved up by 0.42 eV, which without the coupling would make the least direct gap 2.10 eV, as in HSE06. The coupling narrows r²SCAN's least direct gap by 0.36 eV, to 1.32 eV, which the shift makes 1.74 eV. It narrows r²SCAN's band gap by 0.36 eV, and the same change turns the 2.10 eV in HSE06 into 1.74 eV.", "The polarisations' onsets lie close together: their spread, from where one reaches 1 per μm to where all do, is 0.05 eV.", "Up to 9 eV, the mean ε₂, smoothed by 0.1 eV, has peaks of 1.9 at 3.3 eV and 6.8 at 4.9 eV.", "Light of 589 nm lies above the direct gap, so the index there is the real part of a complex one, which we haven't tested and which can change fast with the wavelength. The mean index doesn't rise from 656 nm to 486, where it is 2.34 and 2.31, so it has no Abbe number.", "Sunlight (AM1.5G) offers 21.4 mA/cm² above the band gap of 1.74 eV, of which a film 500 nm thick on a mirror, with no reflection at its front, absorbs 20.0. With only the radiative loss of a perfect absorber with that gap, a film's efficiency would be 26.5%.", "Without the coupling, by the same functional and shift, absorption would reach 1 per μm at 2.16 eV, which is 0.06 eV above its band gap of 2.10 eV; the spread between polarisations would be 0.24 eV; at 589 nm the absorption would be 0.33 per μm and the index 2.27; a film's efficiency would be 18.5%.", "HSE06's own gap with the coupling is 1.56 eV, where this spectrum takes 1.74."]}, "run_times": {"this_property": ["r²SCAN single point, 2 runs (9 atoms): 14 s (36 k-points) and 25 s (150 k-points) on 4 vCPUs (Intel Xeon).", "r²SCAN single point with band energies, 2 runs (9 atoms, 36 k-points): 9 s (bands at 3 k-points) and 29 s (bands at 39 k-points) on 4 vCPUs (Intel Xeon).", "HSE06 single point with band energies (9 atoms, 36 k-points, bands at 3 k-points): 28 s on 16 vCPUs (Intel Xeon).", "r²SCAN+SOC single point with band energies (9 atoms, 36 k-points, with a search for the band edges over many further k-points): 59 s on 16 vCPUs (Intel Xeon).", "r²SCAN+SOC single point with independent-particle optics (9 atoms, 60 k-points, 3,840-point k-mesh for the optics, 106 empty bands): 26 min on 32 vCPUs (Intel Xeon).", "r²SCAN single point with independent-particle optics (9 atoms, 60 k-points, 3,840-point k-mesh for the optics, 53 empty bands): 2.7 min on 16 vCPUs (Intel Xeon).", "r²SCAN single point with independent-particle optics (9 atoms, 80 k-points, 53 empty bands, k·p interpolation between the k-points): 9.7 min on 4 vCPUs (Intel Xeon).", "Together these used 16 vCPU-hours."]}}